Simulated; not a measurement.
{"material": "amorphous Hf₀.₈Ga₀.₂O₁.₉ on InAlAs₂", "family": "amorphous insulators on silicon, germanium and other cubic channels", "design": {"channel": "InAlAs2", "host": "Hf", "guest": "Ga", "share": 0.2, "nitrogen": 0}, "what": "band alignment of amorphous Hf₀.₈Ga₀.₂O₁.₉ and InAlAs₂(001), as the mean of 10 stacks", "method": "A stack is periodic, with two abrupt interfaces on InAlAs₂(001), and has no native oxide, interlayer, hydrogen or fixed charge. Both of the channel's faces end in Al and In. The insulator has just enough extra anions to take the electrons of the faces' cut bonds. The channel is an unstrained, ordered cell of eight atoms, and not a random alloy. The insulator was melted and quenched between the faces by the learned potential PET-MAD, with every mass set to 25 u, under restraints that keep the channel whole, its back bonds free of anions, the anions apart and the film unpolarised. Then r²SCAN relaxed it for up to about eight steps at one k-point, with the channel's inner planes held, and lined up the two sides by the potentials at their atoms. The insulator's edges are medians over 6 cells of the glass alone, which PET-MAD quenched and r²SCAN relaxed. They are from PBE0 with 1/ε∞ of exact exchange, in one snapshot of PET-MAD's zero-point and 300 K vibrations. The channel's edges are HSE06's at r²SCAN's lattice, with the valence edge raised as spin–orbit coupling raises r²SCAN's. The code is our DFT code, but for the channel's lattice and spin–orbit shift and the glass's ε∞, which are VASP's. The optical permittivity is from r²SCAN in VASP.", "check_against_measurements": {"summary": "This method failed its check, against internal photoemission from one group on 12 channels and photoemission from seven groups on silicon. Between channels, a change in the insulator's conduction edge over the channel's valence edge was 0.68 eV off (root mean square), where 0.5 was allowed and predicting no change gives 0.70. A change of insulator was 0.69 eV off for electrons, against 0.64, and 0.87 for holes, against 0.92. Without silica, both were about twice as far off as predicting no change. Against internal photoemission, the conduction edges of insulators other than silica lay 0.5 eV too low on silicon, on average, and 0.5 eV too high on germanium. Barriers for holes were 0.7 eV too high on average, and Al₂O₃'s and HfO₂'s on silicon 0.9 to 2.3 eV too high. Nine of the alloy channels weren't compared, SiGe among them. The channel's gap, which the barrier for electrons subtracts, is unchecked, as are the density, the permittivity and the bonds.", "properties": {}}, "caveats": ["The potential feels no long-range field, and it sets where the ions near the interface end up, and so the interface's dipole. Melting eight pairs again in r²SCAN moved their mean barriers by up to 0.7 eV, and the standard errors leave that out.", "A stack has a gap if r²SCAN gives it over 0.3 eV at its one k-point. The others are averaged in, and the mean is unsound if they are the majority.", "By our own rule, a cell is partly crystallised if its cations' strongest Bragg peak is over half a perfect crystal's. Glassy ones have 0.15 to 0.4 of it, and some lie between.", "The hybrid's gaps of these glasses can miss those of real films by about 2 eV either way. Silica's is 9.9 eV against a measured 8.9 (Afanas'ev and Stesmans, 2000)."], "percent_of_stacks_with_a_gap": 100.0, "channel_gap_ev": 1.361, "values": {"electron_barrier_ev": 1.447, "hole_barrier_ev": 2.91, "insulator_gap_ev": 5.718, "density_g_cm3": 8.43, "optical_permittivity": 4.051}, "standard_errors_of_sampling": {"electron_barrier_ev": 0.125, "hole_barrier_ev": 0.119, "insulator_gap_ev": 0.1, "density_g_cm3": 0.082, "optical_permittivity": 0.036}, "standard_deviation_between_stacks_ev": 0.345, "with_the_glass_edges_from": {"r2scan": {"electron_barrier_ev": 0.901, "hole_barrier_ev": 1.985}, "hse06": {"electron_barrier_ev": 1.284, "hole_barrier_ev": 2.693}, "dielectric_dependent_pbe0_at_rest": {"electron_barrier_ev": 1.623, "hole_barrier_ev": 3.078}}, "partly_crystallised_but_counted_with_the_rest": {"stacks": "0 of 10", "cells_of_the_glass": "0 of 6"}, "definitions": "The barrier for holes is the channel's valence edge less the insulator's, and that for electrons is the insulator's conduction edge less the channel's. By our own rule, the glass's valence edge passes over one filled level for every 20 anions, which in oxides usually puts it 0.2 to 0.7 eV under the highest, and with nitrogen can put it further. Its conduction edge passes over up to as many empty levels that are spread over fewer than ten atoms.", "run_times": ["r²SCAN and HSE06 on the channel's crystal in our DFT code (8 atoms): 322 s on 16 vCPUs (Intel Xeon).", "melt, quench and vibrations of the glass with PET-MAD, 6 runs (116 atoms): 2,748 to 3,529 s each on 4 vCPUs (AMD EPYC).", "r²SCAN relaxation of the glass in our DFT code, 6 runs (116 atoms): 183 to 1,103 s each on 16 vCPUs (AMD EPYC).", "levels of the glass in our DFT code, once with HSE06 and twice with dielectric-dependent PBE0, 6 runs (116 atoms): 951 to 1,694 s each on 16 vCPUs (AMD EPYC).", "melt and quench of the insulator on the channel with PET-MAD, 10 runs (245 atoms): 1,240 to 1,692 s each on 16 vCPUs (AMD EPYC).", "r²SCAN relaxation of the stack in our DFT code, 10 runs (245 atoms): 242 to 1,433 s each on 16 vCPUs (AMD EPYC, Intel Xeon)."]}